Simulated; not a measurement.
{"formula": "Rb2PaI4Cl2", "space_group": "C2/m", "property": "refractive index and optical absorption", "method": {"name": "r²SCAN+rVV10 by independent particles, moved to HSE06's gap, without excitons, local fields, phonons or spin–orbit coupling", "program": "dft", "known_error": "We have no test on magnets, and in our tests on 54 other crystals with direct gaps over 1.2 eV, it missed the refractive index measured below the gap by 3% on average."}, "notes": ["Spin–orbit coupling, which is left out, splits a partly filled f shell, and may change the gap and this spectrum markedly.", "The onsets share the error of HSE06's gap. We have no test on such magnets, and in our tests on four magnetic dioxides of actinides HSE06 missed the measured gap by 0.3 eV on average.", "Coordinates of k are in the reciprocal axes of the conventional cell.", "The remaining notes are on the crystal's structure and ground state.", "Few compounds of Pa have been made, so a missing competing phase is likelier than usual.", "A partly filled 5f shell has several states in r²SCAN, and a calculation can end in one that is up to 0.1 eV per atom above the lowest, with another gap and another ranking of the magnetic orders.", "r²SCAN puts the filled 5f levels of protactinium too high and the empty ones too low, so the real gap may be much wider than r²SCAN's, as it was by 1.5 to 2 eV in our tests of three dioxides.", "With spin–orbit coupling a gap in r²SCAN+rVV10 is usually too narrow, so it needn't be nearer the real one than the gap without.", "r²SCAN+rVV10 can choose the wrong magnetic order, or give one to a crystal that really has none."], "caution": "Some of these results are doubtful; see the notes after them.", "structure": {"cell": {"a": 13.148, "b": 8.389, "c": 6.529, "beta": 98.53}, "sites": [["Rb", "4i", 0.3424, 0, 0.7094], ["Pa", "2a", 0, 0, 0], ["I", "8j", 0.1068, 0.26, 0.7851], ["Cl", "4i", 0.1526, 0, 0.3025]], "relaxed_in": "r²SCAN+rVV10", "starting_structure": "a calculated one from the Alexandria database"}, "values": {"refractive_index_at_long_wavelengths": 1.81, "electronic_permittivity": 3.28, "refractive_index_at_589_nm": 1.85, "refractive_index_at_589_nm_by_polarisation": {"at 48° from c": 1.79, "at 39° from a": 1.86, "along b": 1.88}, "birefringence_at_long_wavelengths": 0.079, "birefringence_at_589_nm": 0.091, "abbe_number": 33, "onset_of_direct_absorption_at_1_per_μm_eV": 4.47, "onset_above_band_gap_eV": 1.25, "onset_of_direct_absorption_at_10_per_μm_eV": 5.49, "direct_absorption_at_589_nm_per_μm": 0, "efficiency_of_an_ideal_solar_cell_0.5_μm_thick_by_direct_absorption_percent": 0.1}, "ground_state": {"method": "r²SCAN+rVV10", "program": "dft", "energy_above_hull_meV_per_atom": 10, "magnetic_order": "ferromagnetic", "kind_of_order_is_decided_in_this_method": false}, "notes_on_the_results": {"notes": ["Every transition is moved up by 2.11 eV, which makes the least direct gap 3.22 eV, as in HSE06. That is also its band gap.", "The transition across r²SCAN+rVV10's least direct gap, at the zone-boundary point k = (0.5, 0.5, 0), is forbidden or nearly so: its Kane energy 2|p|²/m is under 0.01 eV. No transition at that point up to 3.0 eV higher has a mean Kane energy of 1 eV.", "Direct absorption that is under 1 per μm, but can still matter in a thick piece, begins at the least direct gap of 3.22 eV.", "Some polarisation reaches 1 per μm at 4.08 eV, and each has done so by 4.69 eV. But they don't all reach it at once until 5.13 eV.", "Up to 10 eV, the mean ε₂, smoothed by 0.1 eV, has peaks of 3.0 at 7.1 eV and 6.3 at 9.6 eV.", "The shift exceeds the gap that it corrects, so the strength of the absorption near the edge is uncertain. Where that absorption is strong, the index is uncertain too, even at long wavelengths. In a magnet one shift for all transitions is crude, and those within an ion's own shell, which colour many such crystals, are missing. With Pa, spin–orbit coupling could lower the edge by anything from almost nothing to about 1.2 eV, and no value from this spectrum is corrected for that. If p, d or f levels of Pa and I form a band edge, spin–orbit coupling mixes them, which can brighten a weak or forbidden transition, though not one that parity forbids, and can shrink the spread between polarisations. r²SCAN+rVV10 misplaces the f levels of Pa, so the transitions from or to them are unreliable.", "The remaining notes are on the crystal's structure and ground state.", "The ground state's moments on protactinium are the spins alone, without the orbital moments that spin–orbit coupling brings. The real moments on protactinium, and their order, may be quite different, or they may vanish.", "The magnetic order is undecided, since the lowest states are too close to rank with confidence.", "The gap depends on the order: in r²SCAN+rVV10 and on the same k-points, another state, with opposed spins and no net moment, has a gap that is 0.06 eV wider."]}, "run_times": {"this_property": ["HSE06 single point with band energies (9 atoms, 36 k-points, bands at 5 k-points, spin-polarised): 5.0 min on 16 vCPUs (Intel Xeon).", "HSE06 single point with band energies (9 atoms, 36 k-points, bands at 5 k-points, spin-polarised): 3.8 min on 32 vCPUs (Intel Xeon).", "PBEsol+U single point, 2 runs (9 atoms, 9 k-points, spin-polarised): 9 to 20 s each on 4 vCPUs (Intel Xeon).", "PBEsol+U search for the lowest filling of the orbitals (9 atoms, 9 k-points, spin-polarised, light settings): 17 s on 4 vCPUs (Intel Xeon).", "r²SCAN+rVV10 single point with independent-particle optics, 2 runs (9 atoms, 144 k-points, spin-polarised): 88 s (1 k-point for the optics, 29 empty bands) and 7.7 min (72 empty bands, k·p interpolation between the k-points) on 16 vCPUs (Intel Xeon).", "Together these used 5.9 vCPU-hours."]}}